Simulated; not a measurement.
{"formula": "BaZn6Ga12", "space_group": "R-3m", "property": "orbital make-up of the electronic states", "method": {"name": "r²SCAN, with Löwdin's projections of the states", "program": "our DFT code", "known_error": "In our tests on 61 crystals, our DFT code and VASP agreed within 0.05 eV on a centre and 1 point on a share nine times in ten, but another choice of orbitals often changes a share by 10 to 60% of itself, and typically moves a centre by 0.1 eV, or by 0.3 for an early metal's d and 0.7 for a metal's p."}, "notes": ["Our DFT code projects the states on free atoms' orbitals, made orthogonal by Löwdin's method, and our own script averages over energy, so counts and shares are approximate.", "A shell's centre is the mean energy of the middle 80% of its filled states, over all its element's atoms, and its marks are the means around their 10% and 90% points. Its count includes its share of the bonds, so a formally empty shell has one too.", "In our tests against measurement (in arXiv:1505.05245 and arXiv:2007.11150), r²SCAN put the d states of Zn and Cd 1.6 to 3.2 eV too high.", "Energies are from the Fermi level, and states are counted down to −17 eV. A shell may have gaps between its marks, so its centre is a mean and needn't be a level. Weight in a distant band can pull a mark far out, and the centre too.", "Densities of states are of both spins, and are converged to about 5%, except beside narrow peaks and in dips. Those at the Fermi level are averaged over about 0.1 eV, so beside a steep edge they take in its tail.", "The rest of the states lies in shells that aren't named, such as most elements' outer s, or in no orbital, as between the atoms. Most metals' empty p shells aren't projected on, so their neighbours' counts and shares take in part of that weight.", "The empty d shell of Ba is projected on for the shares, and not for the counts.", "The d shell of Ba is wide enough to take in part of the neighbours' states, so its weight at the Fermi level can be too high.", "These states are calculated without spin–orbit coupling, which would split Ba 5p."], "values": {"filled_shells": {"Ba 5p": {"electrons_per_atom": 5.9, "centre_eV": -14.15, "lower_mark_eV": -14.2, "upper_mark_eV": -13.5}, "Zn 3d": {"electrons_per_atom": 9.9, "centre_eV": -7.77, "lower_mark_eV": -8.1, "upper_mark_eV": -7.5}, "Ga 4s": {"electrons_per_atom": 1.4, "centre_eV": -5.87, "lower_mark_eV": -9.7, "upper_mark_eV": -1.4}, "Ga 4p": {"electrons_per_atom": 2.3, "centre_eV": -3.66, "lower_mark_eV": -8.5, "upper_mark_eV": -0.6}}, "states_at_the_fermi_level_per_eV_per_atom": 0.32, "mean_states_per_eV_per_atom_in_ranges_from_the_fermi_level": {"−1.5 to 0 eV": 0.35, "−0.3 to 0 eV": 0.36, "0 to 0.3 eV": 0.33, "0 to 1.5 eV": 0.36}, "shares_at_the_fermi_level_percent": {"Ga 4p": 64, "Ga 4s": 17, "Ba 5d": 4, "Zn 3d": 1, "the rest": 13}, "states_at_the_fermi_level_per_eV_per_atom_of_its_element": {"Ba 5d": 0.26, "Zn 3d": 0.012, "Ga 4s": 0.087, "Ga 4p": 0.32}}, "structure": {"cell": {"a": 12.101, "c": 8.538}, "sites": [["Ba", "3a", 0, 0, 0], ["Zn", "18h", 0.1677, 0.8323, 0.5528], ["Ga", "18g", 0.3961, 0, 0.5], ["Ga", "18h", 0.0768, 0.9232, 0.3537]], "relaxed_in": "r²SCAN", "starting_structure": "a calculated one from the Alexandria database"}, "ground_state": {"method": "r²SCAN", "program": "our DFT code", "energy_above_hull_meV_per_atom": 140, "magnetic_order": "none"}, "notes_on_the_results": {"notes": ["Within 1.5 eV of the Fermi level the density of states, per eV and atom and averaged over about 0.1 eV, is highest (0.42) at −1.00 eV. Within 1.5 eV of the Fermi level it is lowest (0.31) at −0.50 eV."]}, "run_times": {"this_property": ["Our DFT code, r²SCAN single point with density of states, 2 runs (19 atoms, 6×6×6 k-mesh, 10×10×10 k-mesh for the density of states): 75 s to 1.7 min each on 16 vCPUs (Intel Xeon).", "Of these, the runs added for the analysis of the shells (methods run: r²SCAN) used 20 vCPU-minutes.", "Of these, the runs added for the analysis of the Fermi level (methods run: r²SCAN) used 27 vCPU-minutes.", "A calculation may also rest on runs that weren't added for it."]}}